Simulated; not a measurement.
{"formula": "Ba2NiIrO6", "space_group": "Fm-3m", "property": "magnetic ground state among collinear orders", "method": {"name": "r²SCAN+U (U = 2.4 eV on Ni)", "program": "dft", "known_error": "On oxides and halides with a U in our tests, it told rightly whether a magnet has a net moment or is an antiferromagnet in 158 of 184, missed measured ordered moments by 0.3 μB on average, and gave an order to 10 of 11 that really have none. Its competing phases and elements may have used one too. Put on one zero, their energies agreed within 0.13 meV per atom in nine of ten, but about one magnetic run in fifty ended in another state."}, "notes": ["The moments are spins alone, and a site's is that within a sphere whose radius is about 0.4 of its atom's shortest bond. That holds only a third to three quarters of a 4d or 5d ion's spin.", "The values with spin–orbit coupling rest on a further run, with no atom moved and the spins started along c. All the others leave it out.", "With spin–orbit coupling a gap in r²SCAN+U is usually too narrow, so it needn't be nearer the real one than the gap without.", "The magnetic orders were compared without spin–orbit coupling, which is strong on Ir, and can change which is lowest."], "caution": "Some of these results are doubtful; see the notes after them.", "structure": {"cell": {"a": 8.056}, "sites": [["Ba", "8c", 0.25, 0.25, 0.25], ["Ni", "4a", 0, 0, 0], ["Ir", "4b", 0.5, 0.5, 0.5], ["O", "24e", 0.2591, 0, 0]], "relaxed_in": "r²SCAN+U (U = 2.4 eV on Ni)", "starting_structure": "a calculated one from the Alexandria database"}, "values": {"magnetic_order": "antiferromagnetic", "kind_of_order_is_decided_in_this_method": true, "net_moment_μB_per_formula_unit": 0.0, "site_moments_μB": {"Ni": [1.73, -1.73], "Ir": [1.12, -1.12], "O": [0.2, -0.2]}, "with_spin_orbit": {"sizes_of_spin_moments_μB": {"Ni": 1.72, "Ir": 1.05, "O": 0.19}}, "without_it_on_the_same_k_points": {"sizes_of_spin_moments_μB": {"Ni": 1.73, "Ir": 1.12, "O": 0.2}}, "list_of_orders": [{"order": "the ground state's order (spins opposed in 1/3 of the Ir–Ni pairs at 4.03 Å and half of the Ni–Ni pairs at 5.70 Å)", "energy_meV_per_magnetic_atom": -1.8}, {"order": "parallel spins", "energy_meV_per_magnetic_atom": 0}, {"order": "spins opposed in 1/3 of the Ir–Ni pairs at 4.03 Å and 2/3 of the Ni–Ni pairs at 5.70 Å", "energy_meV_per_magnetic_atom": 3.7}, {"order": "Ir opposed to Ni (spins opposed in all of the Ir–Ni pairs at 4.03 Å and none of the Ni–Ni pairs at 5.70 Å)", "energy_meV_per_magnetic_atom": 71}]}, "ground_state": {"method": "r²SCAN+U", "program": "dft", "energy_above_hull_meV_per_atom": 0}, "notes_on_the_results": {"notes": ["By their coarse meshes of k-points, the list's energies can be several meV off.", "Spins are opposed in 1/3 of the Ir–Ni pairs at 4.03 Å and in half of the Ir–Ir pairs at 5.70 Å. The spins form (110) layers 2.8 Å apart, two up and two down. The pairs that O bridges at over 140° are Ir–O–Ni at 4.03 Å (180°), 1/3 opposed.", "This is the lowest state found from eight collinear starts. The list's distances and energies, per Ni or Ir atom, are from rougher runs with fewer k-points, on the structure relaxed from parallel spins. With the two compared states relaxed and with the full k-points, this state lies 2.3 meV per Ni or Ir atom below parallel spins. The list leaves out further states, from +5.7 up.", "In its magnetic order, a distortion shifts atoms by up to 0.01 Å, which is averaged out in the structure that is given.", "The ground state's band edges weren't searched for again with spin–orbit coupling, so its gap with that may be too wide.", "The crystal has moments on Ir, which has no U, and in our tests on such compounds the gap in r²SCAN+U was typically a third of HSE06's."]}}